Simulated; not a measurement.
{"formula": "CuPdAsS2", "space_group": "Cmc2_1", "property": "band gap", "method": {"name": "HSE06, without phonons or spin–orbit coupling", "program": "dft", "known_error": "In our tests HSE06 closed several narrow gaps, of up to 0.3 eV, and an optical one of 0.75 eV. A zero can also be false where the real crystal has a lower symmetry."}, "notes": ["The calculation keeps the crystal's symmetry, so it could miss a gap that needs orbitals or charges to order, or atoms to pair.", "The remaining notes are on the crystal's structure and ground state.", "r²SCAN puts Cu's and Ag's filled d levels too high, so such a compound's gap is typically 0.6 to 1.1 eV too narrow, and can close."], "values": {"band_gap_eV": 0.0}, "structure": {"cell": {"a": 3.766, "b": 15.821, "c": 5.917}, "sites": [["Cu", "4a", 0, 0.0514, 0], ["Pd", "4a", 0, 0.3251, 0.015], ["As", "4a", 0, 0.2675, 0.4049], ["S", "4a", 0, 0.0806, 0.6289], ["S", "4a", 0, 0.3823, 0.633]], "relaxed_in": "r²SCAN", "starting_structure": "a calculated one, made by putting other elements into a structure from the Materials Project or the Crystallography Open Database and relaxing it with the learned potential PET-OMat"}, "ground_state": {"method": "r²SCAN", "program": "dft", "energy_above_hull_meV_per_atom": 0, "band_gap_eV": 0.0, "magnetic_order": "none"}, "notes_on_the_results": {"notes": ["The valence and conduction bands overlap, by at least 0.21 eV."]}, "run_times": {"this_property": ["HSE06 single point with band energies (10 atoms, 135 k-points, bands at 8 k-points): 52 s on 16 vCPUs (AMD EPYC).", "HSE06 single point (10 atoms, 135 k-points): 29 s on 16 vCPUs (AMD EPYC).", "Together these used 22 vCPU-minutes."]}}